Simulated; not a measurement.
{"formula": "MgPd8Sb2", "space_group": "Immm", "property": "optical response and colour of a metal", "method": {"name": "r²SCAN", "program": "dft", "known_error": "In our tests on 21 metals, its reflectance near 633 nm missed the measured one by 4 percentage points in the median, but by 19 to 28 in copper, TiN and AuAl₂, and in an earlier test by 38 in VN."}, "notes": ["The spectrum is that of independent particles, without local fields or spin–orbit coupling. The free electrons' damping isn't calculated, but taken as 0.1 eV. The transitions between bands are smeared by 0.1 eV, and their lifetimes, which would smooth peaks and dips, are left out.", "A reflectance is a flat surface's at normal incidence, and the colour is that of its mirror reflection in daylight. They and ε are means over polarisations. The film is free-standing and has that mean ε, and the sunlight is AM1.5G. The sphere is far smaller than the wavelength, and a value for a range is a mean over photon energy.", "The lowest plasmon is taken as the first energy at which ε₁ rises through zero with an ε₂ under 2, or under 5 if that zero is sharp."], "structure": {"cell": {"a": 4.115, "b": 7.344, "c": 12.052}, "sites": [["Mg", "2a", 0, 0, 0], ["Pd", "4h", 0, 0.2097, 0.5], ["Pd", "4j", 0.5, 0, 0.1472], ["Pd", "8l", 0, 0.2675, 0.1625], ["Sb", "4i", 0, 0, 0.3189]], "relaxed_in": "r²SCAN", "starting_structure": "a calculated one from the Alexandria database"}, "values": {"unscreened_plasma_energy_of_free_electrons_eV": 4.48, "least_unscreened_plasma_energy_over_polarisations_eV": 3.96, "polarisation_of_plasmon_and_onset": "along b", "lowest_plasmon_eV": null, "interband_onset_eV": null, "reflectance_percent": {"450 nm": 55, "550 nm": 60, "633 nm": 62, "650 nm": 62}, "permittivity_at_633_nm": {"ε1": -8.0, "ε2": 20}, "interband_ε2": {"0.5 eV": 65, "0.75 eV": 41, "1 eV": 40, "1.25 eV": 36, "1.5 eV": 27, "2 eV": 19, "3 eV": 8.7, "5 eV": 5.8}, "plasmonic_quality_−ε1/ε2_at_633_nm": 0.4, "colour_CIELAB": {"L*": 82, "a*": 0, "b*": 5, "C*": 5}, "sunlight_absorbed_by_an_opaque_piece_percent": 36, "daylight_through_a_10_nm_film_percent": 26, "width_of_hyperbolic_range_eV": 0.0, "absorption_of_a_small_sphere_in_water_um2_per_um3": {"400 to 700 nm": 21, "700 to 1350 nm": 4.6}, "mean_interband_ε2_from_800_to_2500_nm": 40}, "ground_state": {"method": "r²SCAN", "program": "dft", "energy_above_hull_meV_per_atom": 8, "magnetic_order": "none"}, "notes_on_the_results": {"notes": ["The free electrons' plasma energy is 4.48 eV (4.0 along a, 5.2 along b and 4.1 along c). The plasmon is given for light polarised along b, where the crystal conducts best. That polarisation's ε₁ first rises through zero at 5.39 eV, but with an ε₂ of 5.3 that is too damped to count as a plasmon. That polarisation has no plasmon up to 24 eV.", "For light polarised along b, the ε₂ of the transitions between bands is already over 1 at 0.3 eV, the lowest energy that is looked at, so no onset is given.", "The absorption of a small sphere of it in water has no strong, clear peak between 0.5 and 5 eV, but rises to 69 μm² per μm³ by 5 eV. The sphere's plasmon needs ε₁ near −3.5 and a small ε₂.", "From 4.40 eV to 8 eV, the highest that is looked at, ε₁ is negative for one polarisation and positive for another, and that is the widest of several such stretches. But to count as hyperbolic it has to be larger in size than ε₂ in both, and no such range is 0.05 eV wide. Within that stretch it comes nearest at 4.60 eV, where ε is 0.10 + 6.0i along a, −0.83 + 6.4i along b and 0.71 + 5.4i along c."]}, "run_times": {"this_property": ["r²SCAN single point with independent-particle optics (11 atoms, 324 k-points, 162-point k-mesh for the optics, 188 bands, k·p interpolation between the k-points): 3.2 min on 4 vCPUs (AMD EPYC)."]}}